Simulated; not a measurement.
{"material": "amorphous P₀.₆Hf₀.₄O₁.₆₇N₀.₄₂ on GaN", "family": "amorphous insulators on GaN and silicon carbide", "design": {"channel": "GaN", "host": "P", "guest": "Hf", "share": 0.4, "nitrogen": 0.2}, "what": "one periodic stack of amorphous P₀.₆Hf₀.₄O₁.₆₇N₀.₄₂ and GaN(0001), with two interfaces", "formula": "Ga120Hf15H18N138O67P22", "method": "Quenched from the melt with the learned potential PET-MAD, and partly relaxed in r²SCAN with the channel's inner planes held. The barriers use this stack's line-up, HSE06 edges for the channel, and dielectric-dependent PBE0 edges for the vibrating glass. The channel is two mirrored halves, whose backs are capped with hydrogen and face each other across a gap.", "check_against_measurements": {"summary": "Barriers for holes were compared with 18 photoemission values from three groups, mostly of simple oxides on GaN. A change of insulator within one group's values was 0.63 eV off, against 1.03 eV for predicting no change, but among the metal oxides alone it was hardly better than predicting no change. Barriers for electrons failed the same check (1.6 eV off, no better than no change), and oxynitrides, the interface's own dipole and the other properties are unchecked.", "properties": {"barrier for holes": {"bar": "missed, with an error in a change of 0.63 eV, where 0.5 was allowed and predicting no change gives 1.03", "least_change_taken_as_resolved": "0.65 eV"}}, "failed": {"barrier for electrons": "an error in a change of 1.63 eV, against a bar of 0.50 and 1.60 for predicting no change"}}, "known_limit": "Against 12 measured cases on GaN and SiC, ten of this method's conduction edges were within about 0.8 eV, as often high as low. MgO's was about 3 eV too low, and that of an oxide of Al and Ti 1.5 eV too high. So a change in the barrier for electrons between insulators was no better than predicting none.", "caveats": ["By our own rule, a cell is partly crystallised if its cations' strongest Bragg peak is over half a perfect crystal's. Glassy ones have 0.15 to 0.4 of it, and some lie between.", "The hybrid's gaps of these glasses can miss those of real films by about 2 eV either way. Silica's is 9.9 eV against a measured 8.9 (Afanas'ev and Stesmans, 2000), and MgO's barriers on GaN are 2.3 eV for holes and 0.1 for electrons, against a measured 1.2 and 2.8 (Supardan and colleagues, 2019)."], "quench_ps": 13.8, "partly_crystallised": false, "strongest_bragg_peak_of_the_cations": 0.179, "barriers_ev": {"electrons": 2.328, "holes": 1.526}, "r2scan_gap_at_one_k_point_ev": 1.828, "largest_force_left_ev_angstrom": 0.078, "structure_from_learned_potential": {"lattice_angstrom": [[9.567, 5.524, 0.0], [-9.567, 5.524, 0.0], [0.0, 0.0, 46.204]], "sites_fractional": [["Ga", 0.0062, 0.505, 0.6048], ["Ga", 0.1679, 0.8335, 0.608], ["Ga", 0.99, 0.9845, 0.6093], ["Ga", 0.171, 0.3339, 0.6078], ["Ga", 0.3472, 0.672, 0.6081], ["Ga", 0.3328, 0.1678, 0.6095], ["Ga", 0.5025, 0.5035, 0.6067], ["Ga", 0.6621, 0.8293, 0.6049], ["Ga", 0.5004, 0.002, 0.604], ["Ga", 0.6716, 0.3394, 0.6064], ["Ga", 0.836, 0.6647, 0.6075], ["Ga", 0.8295, 0.1636, 0.6073], ["N", 0.1743, 0.6715, 0.5933], ["N", 0.3336, 0.0043, 0.5941], ["N", 0.1596, 0.1578, 0.5956], ["N", 0.3347, 0.5005, 0.5929], ["N", 0.4986, 0.8387, 0.5903], ["N", 0.5003, 0.3317, 0.5939], ["N", 0.6713, 0.6641, 0.5925], ["N", 0.8322, 0.9985, 0.5942], ["N", 0.6691, 0.1711, 0.5931], ["N", 0.8367, 0.5014, 0.5916], ["N", 0.0005, 0.8299, 0.5931], ["N", 0.0007, 0.3303, 0.5952], ["Ga", 0.1686, 0.6684, 0.5513], ["Ga", 0.3326, 0.0008, 0.5514], ["Ga", 0.1656, 0.1646, 0.5523], ["Ga", 0.3337, 0.5007, 0.5511], ["Ga", 0.4988, 0.833, 0.5496], ["Ga", 0.4997, 0.3327, 0.5515], ["Ga", 0.6675, 0.6655, 0.5508], ["Ga", 0.8337, 0.9997, 0.5513], ["Ga", 0.6674, 0.1678, 0.5507], ["Ga", 0.8335, 0.5009, 0.5504], ["Ga", 0.9999, 0.8327, 0.5512], ["Ga", 0.0005, 0.3328, 0.5515], ["N", 0.0, 0.5, 0.5372], ["N", 0.1667, 0.8333, 0.5372], ["N", 0.0, 0.0, 0.5372], ["N", 0.1667, 0.3333, 0.5372], ["N", 0.3333, 0.6667, 0.5372], ["N", 0.3333, 0.1667, 0.5372], ["N", 0.5, 0.5, 0.5372], ["N", 0.6667, 0.8333, 0.5372], ["N", 0.5, 0.0, 0.5372], ["N", 0.6667, 0.3333, 0.5372], ["N", 0.8333, 0.6667, 0.5372], ["N", 0.8333, 0.1667, 0.5372], ["Ga", 0.0, 0.5, 0.4948], ["Ga", 0.1667, 0.8333, 0.4948], ["Ga", 0.0, 0.0, 0.4948], ["Ga", 0.1667, 0.3333, 0.4948], ["Ga", 0.3333, 0.6667, 0.4948], ["Ga", 0.3333, 0.1667, 0.4948], ["Ga", 0.5, 0.5, 0.4948], ["Ga", 0.6667, 0.8333, 0.4948], ["Ga", 0.5, 0.0, 0.4948], ["Ga", 0.6667, 0.3333, 0.4948], ["Ga", 0.8333, 0.6667, 0.4948], ["Ga", 0.8333, 0.1667, 0.4948], ["N", 0.1667, 0.6667, 0.481], ["N", 0.3333, 1.0, 0.481], ["N", 0.1667, 0.1667, 0.481], ["N", 0.3333, 0.5, 0.481], ["N", 0.5, 0.8333, 0.481], ["N", 0.5, 0.3333, 0.481], ["N", 0.6667, 0.6667, 0.481], ["N", 0.8333, 1.0, 0.481], ["N", 0.6667, 0.1667, 0.481], ["N", 0.8333, 0.5, 0.481], ["N", 0.0, 0.8333, 0.481], ["N", 1.0, 0.3333, 0.481], ["Ga", 0.1667, 0.6667, 0.4386], ["Ga", 0.3333, 1.0, 0.4386], ["Ga", 0.1667, 0.1667, 0.4386], ["Ga", 0.3333, 0.5, 0.4386], ["Ga", 0.5, 0.8333, 0.4386], ["Ga", 0.5, 0.3333, 0.4386], ["Ga", 0.6667, 0.6667, 0.4386], ["Ga", 0.8333, 1.0, 0.4386], ["Ga", 0.6667, 0.1667, 0.4386], ["Ga", 0.8333, 0.5, 0.4386], ["Ga", 0.0, 0.8333, 0.4386], ["Ga", 1.0, 0.3333, 0.4386], ["N", 0.0, 0.5, 0.4248], ["N", 0.1667, 0.8333, 0.4248], ["N", 0.0, 0.0, 0.4248], ["N", 0.1667, 0.3333, 0.4248], ["N", 0.3333, 0.6667, 0.4248], ["N", 0.3333, 0.1667, 0.4248], ["N", 0.5, 0.5, 0.4248], ["N", 0.6667, 0.8333, 0.4248], ["N", 0.5, 0.0, 0.4248], ["N", 0.6667, 0.3333, 0.4248], ["N", 0.8333, 0.6667, 0.4248], ["N", 0.8333, 0.1667, 0.4248], ["Ga", 0.0, 0.5, 0.3824], ["Ga", 0.1667, 0.8333, 0.3824], ["Ga", 0.0, 0.0, 0.3824], ["Ga", 0.1667, 0.3333, 0.3824], ["Ga", 0.3333, 0.6667, 0.3824], ["Ga", 0.3333, 0.1667, 0.3824], ["Ga", 0.5, 0.5, 0.3824], ["Ga", 0.6667, 0.8333, 0.3824], ["Ga", 0.5, 0.0, 0.3824], ["Ga", 0.6667, 0.3333, 0.3824], ["Ga", 0.8333, 0.6667, 0.3824], ["Ga", 0.8333, 0.1667, 0.3824], ["N", 0.1667, 0.6667, 0.3686], ["N", 0.3333, 1.0, 0.3686], ["N", 0.1667, 0.1667, 0.3686], ["N", 0.3333, 0.5, 0.3686], ["N", 0.5, 0.8333, 0.3686], ["N", 0.5, 0.3333, 0.3686], ["N", 0.6667, 0.6667, 0.3686], ["N", 0.8333, 1.0, 0.3686], ["N", 0.6667, 0.1667, 0.3686], ["N", 0.8333, 0.5, 0.3686], ["N", 0.0, 0.8333, 0.3686], ["N", 1.0, 0.3333, 0.3686], ["H", 0.3333, 1.0, 0.3465], ["H", 0.1667, 0.1667, 0.3465], ["H", 0.3333, 0.5, 0.3465], ["H", 0.5, 0.8333, 0.3465], ["H", 0.6667, 0.6667, 0.3465], ["H", 0.6667, 0.1667, 0.3465], ["H", 0.8333, 0.5, 0.3465], ["H", 0.0, 0.8333, 0.3465], ["H", 1.0, 0.3333, 0.3465], ["Ga", 0.9942, 0.4974, 0.0042], ["Ga", 0.1586, 0.8298, 0.9998], ["Ga", 0.9886, 0.9869, 0.9974], ["Ga", 0.1633, 0.3312, 0.0015], ["Ga", 0.3329, 0.6671, 0.9994], ["Ga", 0.3286, 0.1646, 0.0001], ["Ga", 0.4944, 0.4969, 0.0013], ["Ga", 0.6652, 0.8412, 0.9989], ["Ga", 0.4944, 0.9956, 0.9985], ["Ga", 0.6604, 0.3303, 0.0042], ["Ga", 0.8261, 0.6587, 0.0016], ["Ga", 0.8408, 0.1693, 0.9971], ["N", 0.1651, 0.666, 0.0132], ["N", 0.3291, 0.9964, 0.0137], ["N", 0.1571, 0.1584, 0.0124], ["N", 0.3296, 0.4991, 0.0151], ["N", 0.4963, 0.8328, 0.0141], ["N", 0.493, 0.3309, 0.015], ["N", 0.6619, 0.6684, 0.0121], ["N", 0.8331, 0.001, 0.0137], ["N", 0.6662, 0.1622, 0.0116], ["N", 0.8268, 0.4968, 0.0172], ["N", 0.9926, 0.827, 0.0149], ["N", 0.9987, 0.3327, 0.0152], ["Ga", 0.1677, 0.6676, 0.056], ["Ga", 0.3331, 0.9993, 0.0558], ["Ga", 0.1646, 0.1645, 0.0554], ["Ga", 0.3326, 0.5002, 0.0566], ["Ga", 0.4997, 0.8334, 0.0559], ["Ga", 0.4983, 0.3329, 0.0569], ["Ga", 0.6663, 0.6677, 0.0556], ["Ga", 0.8341, 0.0005, 0.0555], ["Ga", 0.6672, 0.1646, 0.0553], ["Ga", 0.8328, 0.5004, 0.0581], ["Ga", 0.9995, 0.8333, 0.0564], ["Ga", 0.9995, 0.3321, 0.0567], ["N", 0.0, 0.5, 0.0701], ["N", 0.1667, 0.8333, 0.0701], ["N", 0.0, 0.0, 0.0701], ["N", 0.1667, 0.3333, 0.0701], ["N", 0.3333, 0.6667, 0.0701], ["N", 0.3333, 0.1667, 0.0701], ["N", 0.5, 0.5, 0.0701], ["N", 0.6667, 0.8333, 0.0701], ["N", 0.5, 0.0, 0.0701], ["N", 0.6667, 0.3333, 0.0701], ["N", 0.8333, 0.6667, 0.0701], ["N", 0.8333, 0.1667, 0.0701], ["Ga", 0.0, 0.5, 0.1124], ["Ga", 0.1667, 0.8333, 0.1124], ["Ga", 0.0, 0.0, 0.1124], ["Ga", 0.1667, 0.3333, 0.1124], ["Ga", 0.3333, 0.6667, 0.1124], ["Ga", 0.3333, 0.1667, 0.1124], ["Ga", 0.5, 0.5, 0.1124], ["Ga", 0.6667, 0.8333, 0.1124], ["Ga", 0.5, 0.0, 0.1124], ["Ga", 0.6667, 0.3333, 0.1124], ["Ga", 0.8333, 0.6667, 0.1124], ["Ga", 0.8333, 0.1667, 0.1124], ["N", 0.1667, 0.6667, 0.1263], ["N", 0.3333, 1.0, 0.1263], ["N", 0.1667, 0.1667, 0.1263], ["N", 0.3333, 0.5, 0.1263], ["N", 0.5, 0.8333, 0.1263], ["N", 0.5, 0.3333, 0.1263], ["N", 0.6667, 0.6667, 0.1263], ["N", 0.8333, 1.0, 0.1263], ["N", 0.6667, 0.1667, 0.1263], ["N", 0.8333, 0.5, 0.1263], ["N", 0.0, 0.8333, 0.1263], ["N", 1.0, 0.3333, 0.1263], ["Ga", 0.1667, 0.6667, 0.1686], ["Ga", 0.3333, 1.0, 0.1686], ["Ga", 0.1667, 0.1667, 0.1686], ["Ga", 0.3333, 0.5, 0.1686], ["Ga", 0.5, 0.8333, 0.1686], ["Ga", 0.5, 0.3333, 0.1686], ["Ga", 0.6667, 0.6667, 0.1686], ["Ga", 0.8333, 1.0, 0.1686], ["Ga", 0.6667, 0.1667, 0.1686], ["Ga", 0.8333, 0.5, 0.1686], ["Ga", 0.0, 0.8333, 0.1686], ["Ga", 1.0, 0.3333, 0.1686], ["N", 0.0, 0.5, 0.1825], ["N", 0.1667, 0.8333, 0.1825], ["N", 0.0, 0.0, 0.1825], ["N", 0.1667, 0.3333, 0.1825], ["N", 0.3333, 0.6667, 0.1825], ["N", 0.3333, 0.1667, 0.1825], ["N", 0.5, 0.5, 0.1825], ["N", 0.6667, 0.8333, 0.1825], ["N", 0.5, 0.0, 0.1825], ["N", 0.6667, 0.3333, 0.1825], ["N", 0.8333, 0.6667, 0.1825], ["N", 0.8333, 0.1667, 0.1825], ["Ga", 0.0, 0.5, 0.2248], ["Ga", 0.1667, 0.8333, 0.2248], ["Ga", 0.0, 0.0, 0.2248], ["Ga", 0.1667, 0.3333, 0.2248], ["Ga", 0.3333, 0.6667, 0.2248], ["Ga", 0.3333, 0.1667, 0.2248], ["Ga", 0.5, 0.5, 0.2248], ["Ga", 0.6667, 0.8333, 0.2248], ["Ga", 0.5, 0.0, 0.2248], ["Ga", 0.6667, 0.3333, 0.2248], ["Ga", 0.8333, 0.6667, 0.2248], ["Ga", 0.8333, 0.1667, 0.2248], ["N", 0.1667, 0.6667, 0.2387], ["N", 0.3333, 1.0, 0.2387], ["N", 0.1667, 0.1667, 0.2387], ["N", 0.3333, 0.5, 0.2387], ["N", 0.5, 0.8333, 0.2387], ["N", 0.5, 0.3333, 0.2387], ["N", 0.6667, 0.6667, 0.2387], ["N", 0.8333, 1.0, 0.2387], ["N", 0.6667, 0.1667, 0.2387], ["N", 0.8333, 0.5, 0.2387], ["N", 0.0, 0.8333, 0.2387], ["N", 1.0, 0.3333, 0.2387], ["H", 0.3333, 1.0, 0.2608], ["H", 0.1667, 0.1667, 0.2608], ["H", 0.3333, 0.5, 0.2608], ["H", 0.5, 0.8333, 0.2608], ["H", 0.6667, 0.6667, 0.2608], ["H", 0.6667, 0.1667, 0.2608], ["H", 0.8333, 0.5, 0.2608], ["H", 0.0, 0.8333, 0.2608], ["H", 1.0, 0.3333, 0.2608], ["O", 0.9788, 0.5088, 0.6439], ["O", 0.3919, 0.0481, 0.7067], ["O", 0.173, 0.0622, 0.7869], ["P", 0.29, 0.6471, 0.6757], ["N", 0.1802, 0.9935, 0.902], ["N", 0.0595, 0.4249, 0.9213], ["P", 0.8609, 0.7815, 0.6697], ["P", 0.5616, 0.3239, 0.8039], ["N", 0.8447, 0.645, 0.6499], ["P", 0.849, 0.5009, 0.6581], ["O", 0.1684, 0.8679, 0.6463], ["N", 0.9293, 0.9065, 0.9579], ["Hf", 0.8383, 0.9957, 0.9307], ["Hf", 0.9924, 0.3158, 0.8455], ["N", 0.3607, 0.6573, 0.9583], ["O", 0.4972, 0.1994, 0.8259], ["O", 0.2062, 0.7123, 0.8567], ["Hf", 0.2751, 0.9056, 0.8756], ["O", 0.0257, 0.8216, 0.8074], ["P", 0.5271, 0.0715, 0.8272], ["N", 0.5565, 0.7508, 0.6373], ["O", 0.4237, 0.5623, 0.8394], ["O", 0.8782, 0.1277, 0.8244], ["Hf", 0.5301, 0.6168, 0.893], ["O", 0.6746, 0.6011, 0.8691], ["P", 0.0364, 0.9211, 0.7836], ["O", 0.4502, 0.9628, 0.9582], ["N", 0.9054, 0.1815, 0.9583], ["O", 0.6408, 0.1437, 0.6884], ["O", 0.8353, 0.5704, 0.8386], ["O", 0.0509, 0.8257, 0.8642], ["P", 0.9341, 0.4227, 0.9039], ["O", 0.3222, 0.796, 0.6811], ["Hf", 0.2548, 0.274, 0.7826], ["O", 0.7137, 0.3742, 0.6463], ["O", 0.2897, 0.8059, 0.9111], ["O", 0.3557, 0.8027, 0.769], ["O", 0.5149, 0.0103, 0.6448], ["O", 0.3349, 0.1996, 0.6507], ["O", 0.2613, 0.607, 0.6442], ["O", 0.1097, 0.6692, 0.7887], ["O", 0.4462, 0.0728, 0.8989], ["O", 0.3865, 0.9554, 0.837], ["O", 0.6672, 0.3715, 0.965], ["O", 0.9155, 0.9575, 0.7952], ["P", 0.9692, 0.7884, 0.9488], ["P", 0.6941, 0.4941, 0.8525], ["Hf", 0.2218, 0.6015, 0.8931], ["N", 0.1845, 0.4308, 0.8646], ["O", 0.5825, 0.0251, 0.7367], ["O", 0.2467, 0.2974, 0.8289], ["P", 0.907, 0.0934, 0.7938], ["O", 0.9864, 0.4583, 0.8257], ["Hf", 0.3292, 0.5017, 0.7223], ["O", 0.6665, 0.9123, 0.962], ["N", 0.1857, 0.3669, 0.9603], ["O", 0.0092, 0.5569, 0.8863], ["O", 0.19, 0.5507, 0.7539], ["O", 0.4011, 0.4897, 0.7881], ["O", 0.7797, 0.1196, 0.6479], ["O", 0.4868, 0.6799, 0.7402], ["Hf", 0.0384, 0.6645, 0.8304], ["P", 0.3364, 0.5048, 0.9504], ["O", 0.2027, 0.3281, 0.6472], ["O", 0.0435, 0.2201, 0.7847], ["P", 0.812, 0.4681, 0.9523], ["O", 0.4425, 0.6587, 0.6849], ["N", 0.9801, 0.8277, 0.695], ["O", 0.3485, 0.3697, 0.6916], ["O", 0.6983, 0.3442, 0.792], ["Hf", 0.2063, 0.8896, 0.6869], ["O", 0.3336, 0.1547, 0.9611], ["P", 0.4331, 0.6149, 0.8067], ["O", 0.2487, 0.3283, 0.744], ["P", 0.233, 0.6604, 0.7778], ["N", 0.1873, 0.5351, 0.6982], ["N", 0.7947, 0.3963, 0.92], ["O", 0.2843, 0.6127, 0.8054], ["O", 0.6242, 0.918, 0.6817], ["N", 0.1254, 0.8326, 0.959], ["O", 0.4557, 0.4817, 0.9612], ["Hf", 0.6471, 0.1845, 0.8927], ["N", 0.1242, 0.7511, 0.7215], ["O", 0.66, 0.3636, 0.8688], ["O", 0.7862, 0.0635, 0.7726], ["O", 0.4706, 0.4609, 0.6456], ["O", 0.4385, 0.7273, 0.8875], ["P", 0.3065, 0.4078, 0.8528], ["N", 0.7124, 0.7429, 0.6841], ["P", 0.3391, 0.3394, 0.6593], ["P", 0.0246, 0.8918, 0.892], ["O", 0.9175, 0.939, 0.8911], ["O", 0.4538, 0.2923, 0.7814], ["O", 0.6021, 0.247, 0.7325], ["O", 0.4013, 0.3966, 0.8747], ["O", 0.8793, 0.6133, 0.7364], ["O", 0.5753, 0.059, 0.7974], ["O", 0.8678, 0.4799, 0.69], ["P", 0.9855, 0.765, 0.7281], ["O", 0.9329, 0.4584, 0.9662], ["O", 0.3419, 0.5031, 0.9167], ["O", 0.6466, 0.7684, 0.919], ["O", 0.8951, 0.3539, 0.7466], ["N", 0.8433, 0.6305, 0.9592], ["P", 0.0432, 0.2867, 0.9399], ["O", 0.9085, 0.9012, 0.6467], ["O", 0.6742, 0.035, 0.9118], ["N", 0.5591, 0.7604, 0.801], ["O", 0.9545, 0.7612, 0.9146], ["O", 0.6353, 0.1103, 0.8513], ["N", 0.0014, 0.8774, 0.7516], ["Hf", 0.0131, 0.5303, 0.7224], ["P", 0.5944, 0.7601, 0.6695], ["Hf", 0.2996, 0.9982, 0.9382], ["O", 0.5908, 0.4493, 0.8242], ["Hf", 0.724, 0.2191, 0.7628], ["O", 0.8726, 0.2957, 0.8812], ["P", 0.6405, 0.0443, 0.6634], ["Hf", 0.5534, 0.8444, 0.7632], ["O", 0.0332, 0.1801, 0.917], ["P", 0.5414, 0.1106, 0.7157], ["Hf", 0.5064, 0.8452, 0.9319]]}, "structure_after_r2scan": {"lattice_angstrom": [[9.567, 5.524, 0.0], [-9.567, 5.524, 0.0], [0.0, 0.0, 46.204]], "sites_fractional": [["Ga", 0.0069, 0.5056, 0.6047], ["Ga", 0.1703, 0.8354, 0.608], ["Ga", 0.9934, 0.9874, 0.6093], ["Ga", 0.1731, 0.3353, 0.6079], ["Ga", 0.3444, 0.6721, 0.6069], ["Ga", 0.3354, 0.1699, 0.6096], ["Ga", 0.5048, 0.5051, 0.6063], ["Ga", 0.6649, 0.8312, 0.6048], ["Ga", 0.5033, 0.003, 0.6046], ["Ga", 0.6743, 0.3415, 0.6068], ["Ga", 0.8383, 0.6668, 0.6079], ["Ga", 0.8321, 0.165, 0.6072], ["N", 0.1742, 0.6721, 0.593], ["N", 0.3369, 0.0063, 0.5942], ["N", 0.1628, 0.1601, 0.5955], ["N", 0.3365, 0.502, 0.5927], ["N", 0.4997, 0.8388, 0.5906], ["N", 0.5029, 0.3334, 0.5939], ["N", 0.6733, 0.6657, 0.5925], ["N", 0.8352, 0.0005, 0.594], ["N", 0.6714, 0.1727, 0.5933], ["N", 0.8381, 0.5035, 0.5917], ["N", 0.0027, 0.8317, 0.5932], ["N", 0.0029, 0.3319, 0.5951], ["Ga", 0.1684, 0.6686, 0.5511], ["Ga", 0.3333, 0.0011, 0.5516], ["Ga", 0.1658, 0.1648, 0.5523], ["Ga", 0.3338, 0.5006, 0.551], ["Ga", 0.499, 0.8334, 0.5497], ["Ga", 0.5001, 0.3328, 0.5516], ["Ga", 0.6678, 0.6657, 0.5508], ["Ga", 0.8342, 0.0001, 0.5513], ["Ga", 0.6675, 0.168, 0.5509], ["Ga", 0.8334, 0.5011, 0.5504], ["Ga", 0.0001, 0.8328, 0.5513], ["Ga", 0.0007, 0.3329, 0.5516], ["N", 0.0, 0.5, 0.5372], ["N", 0.1667, 0.8333, 0.5372], ["N", 0.0, 0.0, 0.5372], ["N", 0.1667, 0.3333, 0.5372], ["N", 0.3333, 0.6667, 0.5372], ["N", 0.3333, 0.1667, 0.5372], ["N", 0.5, 0.5, 0.5372], ["N", 0.6667, 0.8333, 0.5372], ["N", 0.5, 0.0, 0.5372], ["N", 0.6667, 0.3333, 0.5372], ["N", 0.8333, 0.6667, 0.5372], ["N", 0.8333, 0.1667, 0.5372], ["Ga", 0.0, 0.5, 0.4948], ["Ga", 0.1667, 0.8333, 0.4948], ["Ga", 0.0, 0.0, 0.4948], ["Ga", 0.1667, 0.3333, 0.4948], ["Ga", 0.3333, 0.6667, 0.4948], ["Ga", 0.3333, 0.1667, 0.4948], ["Ga", 0.5, 0.5, 0.4948], ["Ga", 0.6667, 0.8333, 0.4948], ["Ga", 0.5, 0.0, 0.4948], ["Ga", 0.6667, 0.3333, 0.4948], ["Ga", 0.8333, 0.6667, 0.4948], ["Ga", 0.8333, 0.1667, 0.4948], ["N", 0.1667, 0.6667, 0.481], ["N", 0.3333, 1.0, 0.481], ["N", 0.1667, 0.1667, 0.481], ["N", 0.3333, 0.5, 0.481], ["N", 0.5, 0.8333, 0.481], ["N", 0.5, 0.3333, 0.481], ["N", 0.6667, 0.6667, 0.481], ["N", 0.8333, 1.0, 0.481], ["N", 0.6667, 0.1667, 0.481], ["N", 0.8333, 0.5, 0.481], ["N", 0.0, 0.8333, 0.481], ["N", 1.0, 0.3333, 0.481], ["Ga", 0.1667, 0.6667, 0.4386], ["Ga", 0.3333, 1.0, 0.4386], ["Ga", 0.1667, 0.1667, 0.4386], ["Ga", 0.3333, 0.5, 0.4386], ["Ga", 0.5, 0.8333, 0.4386], ["Ga", 0.5, 0.3333, 0.4386], ["Ga", 0.6667, 0.6667, 0.4386], ["Ga", 0.8333, 1.0, 0.4386], ["Ga", 0.6667, 0.1667, 0.4386], ["Ga", 0.8333, 0.5, 0.4386], ["Ga", 0.0, 0.8333, 0.4386], ["Ga", 1.0, 0.3333, 0.4386], ["N", 0.0, 0.5, 0.4248], ["N", 0.1667, 0.8333, 0.4248], ["N", 0.0, 0.0, 0.4248], ["N", 0.1667, 0.3333, 0.4248], ["N", 0.3333, 0.6667, 0.4248], ["N", 0.3333, 0.1667, 0.4248], ["N", 0.5, 0.5, 0.4248], ["N", 0.6667, 0.8333, 0.4248], ["N", 0.5, 0.0, 0.4248], ["N", 0.6667, 0.3333, 0.4248], ["N", 0.8333, 0.6667, 0.4248], ["N", 0.8333, 0.1667, 0.4248], ["Ga", 0.0, 0.5, 0.3824], ["Ga", 0.1667, 0.8333, 0.3824], ["Ga", 0.0, 0.0, 0.3824], ["Ga", 0.1667, 0.3333, 0.3824], ["Ga", 0.3333, 0.6667, 0.3824], ["Ga", 0.3333, 0.1667, 0.3824], ["Ga", 0.5, 0.5, 0.3824], ["Ga", 0.6667, 0.8333, 0.3824], ["Ga", 0.5, 0.0, 0.3824], ["Ga", 0.6667, 0.3333, 0.3824], ["Ga", 0.8333, 0.6667, 0.3824], ["Ga", 0.8333, 0.1667, 0.3824], ["N", 0.1667, 0.6667, 0.3686], ["N", 0.3333, 1.0, 0.3686], ["N", 0.1667, 0.1667, 0.3686], ["N", 0.3333, 0.5, 0.3686], ["N", 0.5, 0.8333, 0.3686], ["N", 0.5, 0.3333, 0.3686], ["N", 0.6667, 0.6667, 0.3686], ["N", 0.8333, 1.0, 0.3686], ["N", 0.6667, 0.1667, 0.3686], ["N", 0.8333, 0.5, 0.3686], ["N", 0.0, 0.8333, 0.3686], ["N", 1.0, 0.3333, 0.3686], ["H", 0.3333, 1.0, 0.3465], ["H", 0.1667, 0.1667, 0.3465], ["H", 0.3333, 0.5, 0.3465], ["H", 0.5, 0.8333, 0.3465], ["H", 0.6667, 0.6667, 0.3465], ["H", 0.6667, 0.1667, 0.3465], ["H", 0.8333, 0.5, 0.3465], ["H", 0.0, 0.8333, 0.3465], ["H", 1.0, 0.3333, 0.3465], ["Ga", 0.9949, 0.498, 0.0044], ["Ga", 0.1602, 0.8315, 0.9996], ["Ga", 0.9897, 0.9874, 0.9975], ["Ga", 0.1652, 0.3323, 0.0012], ["Ga", 0.3336, 0.6673, 0.9986], ["Ga", 0.3297, 0.1657, 0.0003], ["Ga", 0.4959, 0.4981, 0.0017], ["Ga", 0.6664, 0.8422, 0.9988], ["Ga", 0.4957, 0.9966, 0.9985], ["Ga", 0.6616, 0.3316, 0.0039], ["Ga", 0.828, 0.6599, 0.0013], ["Ga", 0.8425, 0.1701, 0.9971], ["N", 0.1664, 0.6669, 0.013], ["N", 0.3305, 0.9973, 0.0137], ["N", 0.1583, 0.1594, 0.0125], ["N", 0.3309, 0.5004, 0.015], ["N", 0.4969, 0.833, 0.0137], ["N", 0.4947, 0.3319, 0.0151], ["N", 0.664, 0.6696, 0.0121], ["N", 0.8343, 0.0017, 0.0137], ["N", 0.6676, 0.1635, 0.0115], ["N", 0.8278, 0.498, 0.0172], ["N", 0.9939, 0.8275, 0.0149], ["N", 0.0006, 0.3338, 0.0151], ["Ga", 0.168, 0.6678, 0.0559], ["Ga", 0.3332, 0.9994, 0.0558], ["Ga", 0.1647, 0.1647, 0.0554], ["Ga", 0.3325, 0.5004, 0.0565], ["Ga", 0.4996, 0.8332, 0.0558], ["Ga", 0.4986, 0.333, 0.057], ["Ga", 0.6667, 0.668, 0.0556], ["Ga", 0.8343, 0.0006, 0.0555], ["Ga", 0.6673, 0.1648, 0.0553], ["Ga", 0.8328, 0.5006, 0.058], ["Ga", 0.9996, 0.8333, 0.0564], ["Ga", 0.9997, 0.3322, 0.0567], ["N", 0.0, 0.5, 0.0701], ["N", 0.1667, 0.8333, 0.0701], ["N", 0.0, 0.0, 0.0701], ["N", 0.1667, 0.3333, 0.0701], ["N", 0.3333, 0.6667, 0.0701], ["N", 0.3333, 0.1667, 0.0701], ["N", 0.5, 0.5, 0.0701], ["N", 0.6667, 0.8333, 0.0701], ["N", 0.5, 0.0, 0.0701], ["N", 0.6667, 0.3333, 0.0701], ["N", 0.8333, 0.6667, 0.0701], ["N", 0.8333, 0.1667, 0.0701], ["Ga", 0.0, 0.5, 0.1124], ["Ga", 0.1667, 0.8333, 0.1124], ["Ga", 0.0, 0.0, 0.1124], ["Ga", 0.1667, 0.3333, 0.1124], ["Ga", 0.3333, 0.6667, 0.1124], ["Ga", 0.3333, 0.1667, 0.1124], ["Ga", 0.5, 0.5, 0.1124], ["Ga", 0.6667, 0.8333, 0.1124], ["Ga", 0.5, 0.0, 0.1124], ["Ga", 0.6667, 0.3333, 0.1124], ["Ga", 0.8333, 0.6667, 0.1124], ["Ga", 0.8333, 0.1667, 0.1124], ["N", 0.1667, 0.6667, 0.1263], ["N", 0.3333, 1.0, 0.1263], ["N", 0.1667, 0.1667, 0.1263], ["N", 0.3333, 0.5, 0.1263], ["N", 0.5, 0.8333, 0.1263], ["N", 0.5, 0.3333, 0.1263], ["N", 0.6667, 0.6667, 0.1263], ["N", 0.8333, 1.0, 0.1263], ["N", 0.6667, 0.1667, 0.1263], ["N", 0.8333, 0.5, 0.1263], ["N", 0.0, 0.8333, 0.1263], ["N", 1.0, 0.3333, 0.1263], ["Ga", 0.1667, 0.6667, 0.1686], ["Ga", 0.3333, 1.0, 0.1686], ["Ga", 0.1667, 0.1667, 0.1686], ["Ga", 0.3333, 0.5, 0.1686], ["Ga", 0.5, 0.8333, 0.1686], ["Ga", 0.5, 0.3333, 0.1686], ["Ga", 0.6667, 0.6667, 0.1686], ["Ga", 0.8333, 1.0, 0.1686], ["Ga", 0.6667, 0.1667, 0.1686], ["Ga", 0.8333, 0.5, 0.1686], ["Ga", 0.0, 0.8333, 0.1686], ["Ga", 1.0, 0.3333, 0.1686], ["N", 0.0, 0.5, 0.1825], ["N", 0.1667, 0.8333, 0.1825], ["N", 0.0, 0.0, 0.1825], ["N", 0.1667, 0.3333, 0.1825], ["N", 0.3333, 0.6667, 0.1825], ["N", 0.3333, 0.1667, 0.1825], ["N", 0.5, 0.5, 0.1825], ["N", 0.6667, 0.8333, 0.1825], ["N", 0.5, 0.0, 0.1825], ["N", 0.6667, 0.3333, 0.1825], ["N", 0.8333, 0.6667, 0.1825], ["N", 0.8333, 0.1667, 0.1825], ["Ga", 0.0, 0.5, 0.2248], ["Ga", 0.1667, 0.8333, 0.2248], ["Ga", 0.0, 0.0, 0.2248], ["Ga", 0.1667, 0.3333, 0.2248], ["Ga", 0.3333, 0.6667, 0.2248], ["Ga", 0.3333, 0.1667, 0.2248], ["Ga", 0.5, 0.5, 0.2248], ["Ga", 0.6667, 0.8333, 0.2248], ["Ga", 0.5, 0.0, 0.2248], ["Ga", 0.6667, 0.3333, 0.2248], ["Ga", 0.8333, 0.6667, 0.2248], ["Ga", 0.8333, 0.1667, 0.2248], ["N", 0.1667, 0.6667, 0.2387], ["N", 0.3333, 1.0, 0.2387], ["N", 0.1667, 0.1667, 0.2387], ["N", 0.3333, 0.5, 0.2387], ["N", 0.5, 0.8333, 0.2387], ["N", 0.5, 0.3333, 0.2387], ["N", 0.6667, 0.6667, 0.2387], ["N", 0.8333, 1.0, 0.2387], ["N", 0.6667, 0.1667, 0.2387], ["N", 0.8333, 0.5, 0.2387], ["N", 0.0, 0.8333, 0.2387], ["N", 1.0, 0.3333, 0.2387], ["H", 0.3333, 1.0, 0.2608], ["H", 0.1667, 0.1667, 0.2608], ["H", 0.3333, 0.5, 0.2608], ["H", 0.5, 0.8333, 0.2608], ["H", 0.6667, 0.6667, 0.2608], ["H", 0.6667, 0.1667, 0.2608], ["H", 0.8333, 0.5, 0.2608], ["H", 0.0, 0.8333, 0.2608], ["H", 1.0, 0.3333, 0.2608], ["O", 0.9857, 0.515, 0.6436], ["O", 0.4035, 0.0627, 0.7063], ["O", 0.1852, 0.072, 0.7878], ["P", 0.3054, 0.6596, 0.6759], ["N", 0.1873, 0.0012, 0.9019], ["N", 0.0623, 0.4289, 0.922], ["P", 0.8733, 0.7906, 0.6702], ["P", 0.5702, 0.3287, 0.8036], ["N", 0.8526, 0.6524, 0.6502], ["P", 0.8572, 0.5081, 0.6583], ["O", 0.1785, 0.8705, 0.6464], ["N", 0.9343, 0.91, 0.9577], ["Hf", 0.8438, 0.9989, 0.9302], ["Hf", 0.0103, 0.3239, 0.8448], ["N", 0.3611, 0.6587, 0.9571], ["O", 0.5083, 0.2042, 0.8256], ["O", 0.212, 0.7208, 0.8575], ["Hf", 0.2833, 0.9154, 0.8751], ["O", 0.0387, 0.8311, 0.8077], ["P", 0.5382, 0.0766, 0.827], ["N", 0.5743, 0.7682, 0.6386], ["O", 0.4283, 0.5709, 0.8402], ["O", 0.8917, 0.1436, 0.821], ["Hf", 0.5326, 0.6207, 0.8924], ["O", 0.6772, 0.6029, 0.8688], ["P", 0.0494, 0.9307, 0.7839], ["O", 0.4554, 0.9668, 0.9582], ["N", 0.9094, 0.183, 0.9584], ["O", 0.6522, 0.1546, 0.6884], ["O", 0.8431, 0.5757, 0.8386], ["O", 0.0568, 0.833, 0.8641], ["P", 0.9392, 0.4269, 0.9036], ["O", 0.3378, 0.8082, 0.6815], ["Hf", 0.263, 0.2837, 0.7823], ["O", 0.7214, 0.3817, 0.6465], ["O", 0.2988, 0.8199, 0.9112], ["O", 0.3658, 0.8118, 0.7697], ["O", 0.5245, 0.017, 0.6453], ["O", 0.3401, 0.2059, 0.6507], ["O", 0.2765, 0.621, 0.6444], ["O", 0.1181, 0.6743, 0.7886], ["O", 0.4549, 0.0828, 0.8985], ["O", 0.3975, 0.9602, 0.8368], ["O", 0.6707, 0.3752, 0.9648], ["O", 0.9251, 0.9636, 0.7946], ["P", 0.9743, 0.7924, 0.9486], ["P", 0.7009, 0.4987, 0.8522], ["Hf", 0.2254, 0.6118, 0.8954], ["N", 0.193, 0.4494, 0.8669], ["O", 0.5893, 0.0349, 0.7365], ["O", 0.2208, 0.3134, 0.8283], ["P", 0.9167, 0.0989, 0.7912], ["O", 0.0006, 0.4666, 0.8264], ["Hf", 0.3446, 0.5152, 0.7225], ["O", 0.6702, 0.9112, 0.9617], ["N", 0.1896, 0.3682, 0.9599], ["O", 0.0147, 0.5652, 0.8874], ["O", 0.2029, 0.5596, 0.754], ["O", 0.411, 0.4957, 0.7896], ["O", 0.7888, 0.1275, 0.648], ["O", 0.5, 0.6922, 0.7411], ["Hf", 0.0471, 0.6714, 0.8306], ["P", 0.3409, 0.5062, 0.95], ["O", 0.2084, 0.3347, 0.6472], ["O", 0.0502, 0.2187, 0.7794], ["P", 0.8155, 0.4708, 0.952], ["O", 0.457, 0.6699, 0.6854], ["N", 0.9922, 0.8345, 0.6952], ["O", 0.356, 0.3775, 0.6914], ["O", 0.7067, 0.3499, 0.7914], ["Hf", 0.2198, 0.8998, 0.6867], ["O", 0.3373, 0.1586, 0.9613], ["P", 0.4409, 0.623, 0.8073], ["O", 0.2671, 0.3411, 0.7439], ["P", 0.2434, 0.6689, 0.7779], ["N", 0.2013, 0.546, 0.6981], ["N", 0.7991, 0.3985, 0.9198], ["O", 0.2921, 0.6189, 0.8056], ["O", 0.6373, 0.9299, 0.6831], ["N", 0.1306, 0.8366, 0.9588], ["O", 0.4601, 0.4862, 0.9618], ["Hf", 0.6552, 0.1907, 0.8922], ["N", 0.1393, 0.7603, 0.7213], ["O", 0.6672, 0.3679, 0.8683], ["O", 0.792, 0.0637, 0.7706], ["O", 0.4759, 0.4679, 0.6453], ["O", 0.4419, 0.7331, 0.8889], ["P", 0.3051, 0.418, 0.8531], ["N", 0.7271, 0.7549, 0.6851], ["P", 0.345, 0.3463, 0.6592], ["P", 0.0316, 0.8981, 0.892], ["O", 0.9239, 0.9443, 0.891], ["O", 0.46, 0.2964, 0.7817], ["O", 0.6153, 0.2599, 0.7323], ["O", 0.3972, 0.39, 0.8723], ["O", 0.8957, 0.6231, 0.7372], ["O", 0.5877, 0.0641, 0.7973], ["O", 0.8799, 0.4896, 0.6901], ["P", 0.0011, 0.7742, 0.7283], ["O", 0.9356, 0.4616, 0.9663], ["O", 0.35, 0.5019, 0.9166], ["O", 0.6522, 0.7711, 0.918], ["O", 0.9069, 0.3616, 0.7466], ["N", 0.8482, 0.634, 0.9588], ["P", 0.0461, 0.2898, 0.9398], ["O", 0.9231, 0.9107, 0.6474], ["O", 0.6802, 0.039, 0.9116], ["N", 0.5668, 0.7684, 0.8018], ["O", 0.9615, 0.7672, 0.9144], ["O", 0.6461, 0.1152, 0.8512], ["N", 0.0166, 0.8867, 0.7517], ["Hf", 0.0261, 0.5392, 0.7224], ["P", 0.6106, 0.7747, 0.6705], ["Hf", 0.3057, 0.0048, 0.938], ["O", 0.5989, 0.4542, 0.8238], ["Hf", 0.7352, 0.2273, 0.7622], ["O", 0.8827, 0.3035, 0.8804], ["P", 0.6507, 0.0529, 0.6639], ["Hf", 0.5656, 0.8563, 0.7644], ["O", 0.0349, 0.1844, 0.9164], ["P", 0.5521, 0.1228, 0.7156], ["Hf", 0.5131, 0.852, 0.9314]]}, "definitions": "The barrier for holes is the channel's valence edge less the insulator's, and that for electrons is the insulator's conduction edge less the channel's. By our own rule, the glass's valence edge passes over one filled level for every 20 anions, which in oxides usually puts it 0.2 to 0.7 eV under the highest, and with nitrogen can put it further. Its conduction edge passes over up to as many empty levels that are spread over fewer than ten atoms.", "run_times": ["r²SCAN and HSE06 on the channel's crystal (4 atoms): 11 s on 16 vCPUs (Intel Xeon).", "melt, quench and vibrations of the glass with PET-MAD, 6 runs (108 atoms): 2,049 to 2,199 s each on 4 vCPUs (AMD EPYC).", "r²SCAN relaxation of the glass in the DFT code, 5 runs (108 atoms): 284 to 940 s each on 16 vCPUs (Intel Xeon).", "levels of the glass in the DFT code, once with HSE06 and twice with dielectric-dependent PBE0, 5 runs (108 atoms): 391 to 708 s each on 16 vCPUs (AMD EPYC, Intel Xeon).", "r²SCAN relaxation of the glass in the DFT code, with no result: 1,705 s on 16 vCPUs (Intel Xeon).", "melt and quench of the insulator on the channel with PET-MAD, 10 runs (290 atoms): 586 to 1,503 s each on 16 vCPUs (AMD EPYC, Intel Xeon).", "r²SCAN relaxation of the stack in the DFT code, 10 runs (380 atoms): 399 to 1,346 s each on 16 vCPUs (AMD EPYC, Intel Xeon)."]}